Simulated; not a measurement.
{"formula": "Zr2CoCuSn2", "space_group": "P3m1", "property": "Mössbauer parameters", "of": {"nucleus": "119Sn"}, "method": {"name": "r²SCAN", "program": "dft", "known_error": "In our tests its isomer shifts missed 27 measured ones by 0.12 mm/s on average, and its splittings were typically a quarter off, and too large for tin(II)."}, "notes": ["The parameters are for atoms at rest. Velocities are for the γ ray of 23.87 keV. The splitting has the sign of eQVzz, for the excited level's tabulated quadrupole moment Q of −132 mb (Stone, IAEA, INDC(NDS)-0833, 2021). A site's number counts its element's sites in the structure's order.", "The hyperfine field rests on the calculated magnetic order, leaves out its orbital and dipolar parts, and isn't given as a value. At Sb in Pd₂MnSb it was 15% too large (Phys. Rev. C 13, OSTI 7362589).", "The isomer shift is against CaSnO₃ or SnO₂, from the density at the nucleus by a straight line that is fitted to the measured shifts of 27 sites. How well it ranks similar crystals hasn't been tested.", "Spin–orbit coupling is left out, which can move the gradients at and beside Sn. In our tests it moved some heavy elements' by next to nothing, and Bi's in Bi₂Se₃ by over half.", "The gradients are those of the magnetic state, whose order, uneven filling of the orbitals or slight distortion can give a site a gradient or an asymmetry that the structure's symmetry forbids."], "caution": "The crystal's structure or ground state is in some doubt; see the notes after the results.", "structure": {"cell": {"a": 4.346, "c": 6.851}, "sites": [["Zr", "1a", 0, 0, 0], ["Zr", "1a", 0, 0, 0.481], ["Co", "1b", "1/3", "2/3", 0.1387], ["Cu", "1c", "2/3", "1/3", 0.6469], ["Sn", "1b", "1/3", "2/3", 0.7521], ["Sn", "1c", "2/3", "1/3", 0.2431]], "relaxed_in": "r²SCAN", "starting_structure": "a calculated one from the Materials Project"}, "values": {"sites": {"Sn1": {"isomer_shift_mm_per_s": 1.5, "quadrupole_splitting_mm_per_s": -0.12, "Vzz_1e21_V_per_m2": 1.47, "asymmetry": 0.07, "Vzz_axis": "along c (towards a neighbouring Co)", "contact_hyperfine_field_T": null}, "Sn2": {"isomer_shift_mm_per_s": 1.53, "quadrupole_splitting_mm_per_s": -1.07, "Vzz_1e21_V_per_m2": 12.9, "asymmetry": 0.02, "Vzz_axis": "along c (towards a neighbouring Cu)", "contact_hyperfine_field_T": null}}, "mean_isomer_shift_mm_per_s": 1.52}, "ground_state": {"method": "r²SCAN", "program": "dft", "energy_above_hull_meV_per_atom": 0, "magnetic_order": "antiferromagnetic"}, "notes_on_the_results": {"notes": ["At Sn1 the calculation gives a contact hyperfine field of size 2.8 T.", "At Sn2 the calculation gives a contact hyperfine field of size 2.4 T.", "By Löwdin's projections, Sn1's valence shell holds 1.37 s and 3.37 p electrons, of which the p orbital along the axis of Vzz holds 1.07 electrons, and the two across it 1.15 each on average; Sn2's valence shell holds 1.34 s and 3.25 p electrons, of which the p orbital along the axis of Vzz holds 1.02 electrons, and the two across it 1.12 each on average. These counts move charge from anions to cations, so they compare only between sites with like neighbours, and to about 0.03 electron. In our tests an imbalance of under 0.2 electron followed the gradient poorly. In a few test crystals an s electron was worth about +3.6 mm/s of shift, and a p electron −0.4.", "The remaining notes are on the crystal's structure and ground state.", "Only some starts reach its moments, and DFT often gives such a metal moments that the real one lacks, so this one's may not be real.", "A further run with spin–orbit coupling ended with markedly other moments than the ground state's, which may or may not be the coupling's doing."]}, "run_times": {"this_property": ["r²SCAN single point with electric field gradients, 2 runs (12 atoms, spin-polarised): 2.7 min (400 k-points) and 5.2 min (840 k-points) on 16 vCPUs (AMD EPYC).", "r²SCAN single point (12 atoms, 486 k-points, spin-polarised): 2.4 min on 16 vCPUs (AMD EPYC).", "Together these used 2.7 vCPU-hours."]}}